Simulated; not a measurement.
{"formula": "Na2TlSbCl6", "space_group": "R3", "property": "band gap", "method": {"name": "HSE06, without phonons or spin–orbit coupling, but for the values that name the coupling", "program": "dft", "known_error": "In our tests on ten halides of Tl or Pb, HSE06 without spin–orbit coupling missed the measured gap by 0.3 eV on average, either way."}, "notes": ["HSE06's band edges were sought on its k-mesh, at points where the ground state's bands lie at or near their edges, and where its own levels pointed to a narrower gap. So a place that symmetry doesn't fix is usually taken from those bands, and is only rough.", "The change that spin–orbit coupling makes to the gap is from HSE06 made self-consistent with it.", "In our tests on five halides of Tl or Pb, HSE06's gap with the coupling was 0.4 to 1.0 eV narrower than the measured one.", "Coordinates of k are in the reciprocal axes of the conventional cell."], "values": {"band_gap_eV": 4.07, "gap_type": "indirect", "valence_top_at": "Γ", "conduction_bottom_at": "near k = (0.05, 0.33, 0.52)", "least_direct_gap_eV": 4.17, "least_direct_gap_at": "Γ", "band_gap_with_spin_orbit_eV": 3.71, "least_direct_gap_with_spin_orbit_eV": 3.75}, "structure": {"cell": {"a": 7.143, "c": 18.9}, "sites": [["Na", "3a", 0, 0, 0], ["Na", "3a", 0, 0, 0.4785], ["Tl", "3a", 0, 0, 0.1998], ["Sb", "3a", 0, 0, 0.6767], ["Cl", "9b", 0.0104, 0.3426, 0.7476], ["Cl", "9b", 0.0278, 0.6027, 0.2552]], "relaxed_in": "r²SCAN+rVV10", "starting_structure": "a calculated one from the Alexandria database"}, "ground_state": {"method": "r²SCAN+rVV10", "program": "dft", "energy_above_hull_meV_per_atom": 40, "band_gap_eV": 3.55, "band_gap_with_spin_orbit_eV": 3.19, "magnetic_order": "none"}, "run_times": {"this_property": ["HSE06 single point with band energies, 2 runs (10 atoms): 9 s (16 k-points, bands at 2 k-points) and 23 s (25 k-points, bands at 5 k-points) on 16 vCPUs (Intel Xeon).", "HSE06+SOC single point with band energies (10 atoms, 16 k-points, bands at 2 k-points): 90 s on 16 vCPUs (Intel Xeon).", "Together these used 33 vCPU-minutes."]}}